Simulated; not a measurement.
{"formula": "GaN", "space_group": "P6_3mc", "property": "point defect", "of": {"defect": "Al on Ga's site"}, "method": {"name": "HSE06 supercell at one k-point, with the atoms relaxed from where r²SCAN left them after a search in PBEsol, and corrected for its size, with r²SCAN's changes of energy in a larger supercell of 140 atoms", "program": "VASP 6.6.1, with our DFT code for the band gap and the permittivities, and pydefect 0.10.1 for the correction", "known_error": "This sort of defect wasn't checked systematically, but donors' levels deeper than 0.1 eV were 0.3 eV from measured ones on average, and anion vacancies' 0.5 eV; those tests had no larger supercell and no relaxation in the hybrid. This method failed a later check on impurities of many sorts, though it would have passed without the cases in Ge. It missed 11 of 52 measured levels, and we allowed at most a fifth. With each missed one put at a band edge, it was off by 17% of the gap on average, and a guess of mid-gap by 24%. That leaves out 54 more, which it hadn't settled or hadn't been run for. Of the 33 in hosts other than Ge it missed 2, and was off by 9%, against that guess's 24%."}, "notes": ["Charges from +2 to −2 were calculated, in a supercell of 72 atoms whose images lie 9.5 Å apart. There, at one mean-value k-point, away from Γ, VASP relaxed 16 defect structures with PBEsol, and then, with r²SCAN, the best at each charge that the defect held. A relaxation stops, often at its first step in the second functional, once it is predicted to gain under 4 meV more in the first or 8 meV in the second, and that gain is counted. One that runs out of steps may have up to 50 meV left. The size correction (after Kumagai and Oba) uses a static permittivity of 9.6 to 10.6 by axis.", "An electron that might trap itself beside it wasn't sought. Only the nearest neighbours are listed, so longer bonds may be left out.", "The remaining notes are on the crystal's structure and ground state.", "The gap in r²SCAN is typically 20 to 30% too narrow, by our tests."], "caution": "Some of these results are doubtful; see the notes after them.", "structure": {"cell": {"a": 3.183, "c": 5.183}, "sites": [["Ga", "2b", "1/3", "2/3", 0], ["N", "2b", "1/3", "2/3", 0.3768]], "relaxed_in": "r²SCAN", "starting_structure": "a calculated one from the Materials Project"}, "values": {"host_band_gap_eV": 3.2, "stable_charges": [0], "transition_levels": []}, "ground_state": {"method": "r²SCAN", "program": "our DFT code", "energy_above_hull_meV_per_atom": 0, "magnetic_order": "none"}, "notes_on_the_results": {"notes": ["VASP then relaxed the perfect cell and two of the defect's structures in HSE06, on the same lattice. The perfect cell's atoms hardly moved. The valence-band top is the perfect cell's highest level, moved by r²SCAN's step from its k-point to the true top, and the gap of 3.2 eV is HSE06's by our DFT code.", "With r²SCAN, VASP also relaxed the states that are stable or nearly so in a larger supercell, of 140 atoms whose images lie 12.2 Å apart, and corrected them likewise. That changed their energies by 0.00 eV at 0. HSE06 wasn't run in that cell, and its energies at those charges are given the same changes.", "The defect is neutral at every Fermi level, with no level found in the gap. No positive state was found to be stable in the gap. No negative state was found to be stable in the gap.", "Counting from the valence-band top, the study from r²SCAN's energies, in the same gap, has no level in the gap.", "At a charge of 0, it has 4 N at 1.90 Å, where Ga had 4 N at 1.95 Å.", "The defect's own relaxation in HSE06 gained 0.01 eV at +2 and 0.01 eV at 0.", "HSE06 often makes so wide a gap too narrow, by a few tenths of an eV or, in the widest, by over 2 eV, so levels may lie further from one edge or both than is given, and one just inside the true gap may be missed."]}, "run_times": {"this_property": ["Our DFT code, r²SCAN single point (4 atoms, 245 k-points): 5 s on 4 vCPUs (AMD EPYC).", "Our DFT code, HSE06 single point (4 atoms, 245 k-points): 9 s on 16 vCPUs (AMD EPYC).", "Our DFT code, r²SCAN single point with band energies (4 atoms, 486 k-points, bands at 4 k-points): 3 s on 4 vCPUs (AMD EPYC).", "Our DFT code, r²SCAN DFPT Γ-point phonons, permittivity and Born charges with their ground state (4 atoms, 486 k-points, 486-point k-mesh for the density and further k-points of its own for the field's response): 17 s on 4 vCPUs (AMD EPYC).", "pydefect, finite-size charge corrections, 18 runs: 2 to 3 s each on 4 vCPUs (Intel Xeon), summing to 38 s.", "Its runs, timed or not, include those on the perfect crystal, and the semilocal search for the defect's structures."]}}